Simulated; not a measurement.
{"film": "amorphous In–Ga–Zn oxide (In:Ga:Zn = 1:1:4)", "defect": "one added H", "method": "Plane-wave PAW DFT in VASP 6.6.1, with the potentials In_d, Ga_d_GW, Zn, O and H, at 450 eV, in a periodic amorphous cell of about 72 metal atoms, made self-consistent at the one k-point (¼, ¼, ¼). Each run begins with a rough one in PBEsol, which in a charged cell gives a BRMIX warning, as it starts from neutral atoms. Every run is a single point at a structure that r²SCAN relaxed in our DFT code, in a cell that a learned potential had quenched. A defect's structure is a minimum from a search about one site. It needn't be the lowest there, nor its charge the stable one. The cell has one defect for about 100 O, and a uniform background cancels any charge. Its O are matched to the perfect film's by the least movement, which also names any vacant site, and a distance from the defect is from the nearest of that site and its H. r²SCAN and LAK are meta-GGAs, and HSE06 is a screened hybrid. A shift is a core electron's binding energy, as XPS sees it, less its element's mean in the perfect cell. An initial-state shift has no hole, and is that of the depth of r²SCAN's 1s level, for the metals too. A shift with the hole comes from the cost in total energy of taking an electron from one atom's O 1s, In 3d, Ga 2p or Zn 2p shell and out of the cell, while the valence electrons relax, without spin, and the atoms and the other core electrons are held. That cost less the 1s level's depth is set against its mean over eight O, or two atoms of that metal, drawn at random from the perfect cell, and the difference is added to the initial-state shift. A defect's cell is aligned with the perfect one on the levels of the half of the atoms that lie furthest from the defect. The atoms described are any hydroxyl's O, the nearest metal to any H on metal and, where electrons are trapped, the nearby metal or pair of metals whose spheres gain most s electrons in r²SCAN. Beside an H, those must also match the metals that hold the electrons in our DFT code. If that leaves no O or no metal, the most changed one is added, which is that within 4 Å whose 1s level the defect moves most, up or down. In, Ga and Zn count as bonded to O within 2.65, 2.35 and 2.5 Å, and to H within 2.45, 2.2 and 2.25, and H to O within 1.3.", "film's_making": "The film is modelled by 6 cubic, periodic and stoichiometric cells of 156 atoms, with no surface and no hydrogen of their own. A learned potential cooled each from a melt, at 10 K/ps from 1,900 to 700 K, at no pressure. 2 more of this film's cells were dropped for beginning to crystallise. r²SCAN relaxed the cells to zero pressure, though a cube keeps a shear stress of about 1 GPa, and aged them: it put a vacancy (neutral, and +2) or a proton at each O, or a hydride beside each metal atom, relaxed, undid that and relaxed again, and kept any form that was over 0.04 eV lower with no O–O or metal–metal bond. A wider search can still find lower ones. A sputtered or ALD film isn't made so, and its structure may differ.", "known_errors": "An initial-state shift can have the wrong sign beside a defect: in our first 450 or so defects, r²SCAN's hole added 0.4 to 1.0 eV at a hydroxyl, and took 0.3 to 1.0 eV from a metal with trapped electrons, 0.2 ± 0.1 from a hydride's metal and 0.1 ± 0.2 from an O beside a vacancy. Beside a charged defect that was alone, with no free carriers, the shifts would be roughly 0.2 eV higher for each positive charge and lower for each negative one, which can be 100% of them, and that isn't added. The few drawn atoms leave the zero of the shifts with a hole unsure by about 0.04 eV, or 8% of a shift of 0.5 eV. In five defects' cells, a cutoff of 600 eV or four k-points moved r²SCAN's shifts by at most 0.01 eV, or 2% of their mean size. Between gases, such shifts were within about 5% of those of PySCF with all electrons, though each metal had only two or three gases. No larger cell was tried, and no second code has repeated a film.", "lab_check": "Against hydroxyls' measured O 1s shifts in eight crystalline hydroxides and oxyhydroxides, r²SCAN's were 14% (0.16 eV) off on average, mostly too small, which passes our bar of 25%. LAK's and HSE06's were 12% off. In amorphous InGaZnO₄, ZnGa₂O₄ and ZnAl₂O₄, seven separations of O 1s from a metal's line, less the same in that metal's own oxide, were 92% (0.23 eV) off in r²SCAN, which misses that bar, though the sources themselves scatter by 0.1 to 0.3 eV. The shifts of metal–metal bonds in GaSe and InSe had the right sign and were 33% too small, but are too few for a test. No shift at a vacancy or a hydride was checked.", "series": "XPS shifts: added H atoms in amorphous In–Ga–Zn oxide (In:Ga:Zn = 1:1:4)", "cell": {"name": "cell 6, site 94", "atoms_with_no_defect": "In12 Ga12 Zn48 O84", "side_Å": 12.51, "film's_density_g/cm³": 5.7}, "charge": "−1", "hydrogen_is": "a hydroxyl", "atoms_within_4_Å_of_the_defect_or_described_below,_by_their_numbers_in_this_cell,_xyz_in_Å": "H 156: 0.00 0.00 0.00; O 154: 0.23 0.52 0.81; O 146: -0.36 -0.56 -1.69; Ga 18: -1.16 0.27 2.03; Ga 16: -1.25 1.08 -1.96; O 94: 2.33 -1.04 -0.44; Ga 19: 1.45 -0.71 -2.05; O 138: -0.31 -2.38 1.06; Zn 58: 2.35 0.04 1.41; O 112: -2.33 1.44 -0.51; Zn 55: 1.03 2.45 0.89; O 123: -2.62 -0.78 1.71; Zn 50: -1.54 -2.28 -1.69; O 153: -0.18 2.54 -2.22; Ga 22: -2.11 -2.50 1.35; O 144: 1.82 1.70 2.53; O 119: 2.38 0.81 -2.62; Zn 36: 0.71 -2.35 2.68; Zn 37: 3.37 1.07 -0.87; O 127: 2.38 2.74 -0.53; O 129: -2.26 1.67 2.37; O 84: -0.48 -0.24 3.67; Zn 57: 0.58 -3.83 0.06; O 104: 2.16 -1.13 3.02; O 131: -2.93 -2.68 -0.29; In 7: 5.00 0.01 1.53", "about_this_form": ["In r²SCAN this form's highest filled level lies over the conduction edge or within 0.3 eV of it, so in a larger cell the band may take its electrons.", "Its H is bonded as at charge +1, and metals nearby trap the two further electrons. Except in Ga-rich films with no In, such forms nearly always lie over their site's form at +1 in HSE06, even with the Fermi level at the conduction edge.", "The film doesn't go back once this defect is undone, so its changes include a lasting rearrangement."], "atoms": [{"line": "O 1s of atom 154", "is": "a hydroxyl's O", "neighbours_(and_how_many_O_each_metal_has)": "Ga at 1.87 Å (4 O), Zn at 2.10 Å (4 O), Zn at 2.25 Å (4 O); H at 0.986 Å", "from_the_defect_Å": 0.99, "in_the_perfect_film": "Ga at 1.79 Å (4 O), Zn at 1.91 Å (5 O), Zn at 1.95 Å (4 O)", "moved_from_there_Å": 0.26, "initial-state_shift_in_r²SCAN_eV": 1.41, "of_which_the_change_from_the_perfect_film_eV": 1.3, "shift_with_the_hole_eV": {"r²SCAN": 2.02, "LAK": 2.14, "HSE06": 2.05}}, {"line": "In 3d of atom 7", "is": "a metal with a share of the trapped electrons", "neighbours": "O at 2.16, 2.20, 2.29, 2.40 and 2.55 Å; nearest metal Zn at 2.65 Å", "from_the_defect_Å": 5.23, "in_the_perfect_film": "O at 2.08, 2.10, 2.11, 2.21 and 2.28 Å; nearest metal Zn at 3.06 Å", "moved_from_there_Å": 0.29, "s_electrons_gained_in_r²SCAN": 0.13, "initial-state_shift_in_r²SCAN_eV": -0.02, "of_which_the_change_from_the_perfect_film_eV": -0.1, "shift_with_the_hole_eV": {"r²SCAN": -0.74, "LAK": -0.76, "HSE06": -0.88}}, {"line": "Zn 2p of atom 58", "is": "a metal with a share of the trapped electrons", "neighbours": "O at 2.00, 2.07, 2.14 and 2.25 Å; nearest metal In at 2.65 Å", "from_the_defect_Å": 2.74, "in_the_perfect_film": "O at 1.91, 2.00, 2.02, 2.03 and 2.46 Å; nearest metal Zn at 2.77 Å", "moved_from_there_Å": 1.1, "s_electrons_gained_in_r²SCAN": 0.07, "initial-state_shift_in_r²SCAN_eV": 0.97, "of_which_the_change_from_the_perfect_film_eV": 0.86, "shift_with_the_hole_eV": {"r²SCAN": 0.14, "LAK": 0.11, "HSE06": 0.02}}], "other_atoms_within_4_Å": {"columns": "the atom (and its neighbours), its distance from the defect in Å, its initial-state shift in r²SCAN, and the change in that from the perfect film, in eV", "rows": ["O 146 (Ga2Zn) 1.82 0.74 0.33", "Ga 18 (4 O) 2.35 0.32 0.14", "Ga 16 (4 O) 2.56 -0.04 -0.09", "O 94 (Ga2Zn2) 2.59 0.45 0.52", "Ga 19 (4 O) 2.61 0.40 0.22", "O 138 (GaZn2, was GaZn3) 2.63 -0.11 -0.08", "O 112 (InGaZn, was InGa2Zn) 2.79 -0.48 -0.74", "Zn 55 (4 O) 2.80 0.35 0.48", "O 123 (InGa2) 3.22 -0.24 -0.23", "Zn 50 (4 O) 3.23 0.28 0.15", "O 153 (InGaZn) 3.38 0.35 0.01", "Ga 22 (4 O) 3.54 -0.28 -0.15", "O 144 (InZn3, was In2Zn2) 3.55 -0.34 0.31", "O 119 (InGaZn2) 3.63 0.46 -0.04", "Zn 36 (4 O) 3.64 -0.14 -0.19", "Zn 37 (4 O) 3.64 0.86 0.44", "O 127 (InGaZn2) 3.67 0.40 0.09", "O 129 (In2GaZn) 3.68 0.00 -0.01", "O 84 (InGa2, was InGaZn) 3.71 0.40 0.52", "Zn 57 (4 O, was 5 O) 3.87 -0.08 0.01", "O 104 (InGaZn2) 3.89 0.29 -0.14", "O 131 (GaZn3) 3.98 0.30 0.06"]}, "initial-state_shifts_in_r²SCAN_of_the_cell's_83_O_other_than_a_hydroxyl's": {"mean_change_from_the_perfect_film_of_the_13_within_4_Å_eV": 0.05, "greatest_eV": {"here": 0.74, "at_the_same_sites_in_the_perfect_film": 0.64}, "number_over_+0.8_eV": {"here": 0, "at_the_same_sites_in_the_perfect_film": 0}}, "rough_addition_to_the_shifts_beside_the_defect_if_it_were_alone,_with_no_background_or_free_carriers,_as_a_point_charge_in_the_film's_calculated_static_permittivity_eV": -0.23, "mean_seconds_for_one_hole_on_16_vCPUs,_with_the_last_two_starting_from_r²SCAN's_orbitals": {"the start in PBEsol": 197, "r²SCAN": 376, "LAK": 379, "HSE06": 2251}, "run_times": ["r²SCAN ground state, with core levels and field gradients, in VASP, 2 runs (156 to 157 atoms): 705 to 728 s each on 16 vCPUs (Intel Xeon).", "single points with a core hole in r²SCAN, then LAK, then HSE06, in VASP, 3 runs (157 atoms): 2,271 to 3,799 s each on 16 vCPUs (AMD EPYC, Intel Xeon).", "LAK ground state, with core levels and field gradients, in VASP (157 atoms): 656 s on 16 vCPUs (AMD EPYC).", "HSE06 ground state, with core levels and field gradients, in VASP (157 atoms): 3,617 s on 16 vCPUs (AMD EPYC)."]}